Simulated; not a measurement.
{"formula": "La6Au2CN", "space_group": "P2_1/c", "property": "relaxed structure and formation energy", "method": {"name": "r²SCAN", "program": "our DFT code", "known_error": "On alloys and other crystals with few anions or none in our tests, it missed measured formation enthalpies by 0.05 eV per atom and volumes by 1.5% on average. Its competing phases and elements may have used any of our builds. Put on one zero, their energies agreed within 0.13 meV per atom in nine of ten, but about one magnetic run in fifty ended in another state."}, "notes": ["A learned potential took the relaxation's first steps, and DFT finished it. No distortion of lower symmetry was looked for, except any that an order of spins or orbitals brings, so the crystal may be unstable against one.", "The values with spin–orbit coupling rest on a further run, with no atom moved. All the others leave it out. In our tests on six compounds, our DFT code and VASP differed by 0.01 eV per atom on average in the coupling's effect on the formation energy.", "The hull is built from a list of measured and predicted phases of these elements, in the same method. Most of those were relaxed by a learned potential and then loosely by DFT, which in a few left the potential's cell as it was.", "In our tests the cohesive energies of 22 transition metals missed by 0.4 eV per atom on average, and a compound carries its elements' errors in proportion.", "The states at the Fermi level are averaged over about 0.1 eV.", "A label such as La1 counts that element's sites, in the structure's order.", "Our list of phases has no other structure of this formula, so none was compared."], "structure": {"cell": {"a": 7.045, "b": 7.327, "c": 12.344, "beta": 124.51}, "sites": [["La", "4e", 0.153, 0.0271, 0.2498], ["La", "4e", 0.253, 0.709, 0.0489], ["La", "4e", 0.3464, 0.2119, 0.0492], ["Au", "4e", 0.2783, 0.0584, 0.752], ["C", "2a", 0, 0, 0], ["N", "2d", 0.5, 0, 0.5]], "relaxed_in": "r²SCAN", "before_relaxation": {"source": "a calculated one from the Alexandria database", "space_group": "P2_1/c", "cell": {"a": 7.062, "b": 7.341, "c": 12.357, "beta": 124.56}, "sites": [["La", "4e", 0.1548, 0.0251, 0.2501], ["La", "4e", 0.2507, 0.7077, 0.0476], ["La", "4e", 0.3457, 0.2103, 0.048], ["Au", "4e", 0.2793, 0.0599, 0.752], ["C", "2a", 0, 0, 0], ["N", "2d", 0.5, 0, 0.5]]}}, "values": {"formation_energy_eV_per_atom": -0.752, "energy_above_hull_meV_per_atom": 15, "cohesive_energy_eV_per_atom": 5.04, "band_gap_eV": 0.0, "states_at_fermi_level_per_eV_per_atom": 0.75, "unenhanced_sommerfeld_coefficient_mJ_per_K2_per_mol_of_atoms": 1.77, "density_g_per_cm3": 7.93, "volume_Å3_per_atom": 26.25, "magnetic_order": "none", "formation_energy_with_spin_orbit_eV_per_atom": -0.769, "band_gap_with_spin_orbit_eV": 0.0, "states_at_fermi_level_with_spin_orbit_per_eV_per_atom": 0.75, "dimensions_of_bonding": 3, "is_polar": false, "nearest_neighbours_Å": {"La–N": 2.6, "La–C": 2.62, "La–Au": 3.09}, "neighbours": {"La1": "1 C at 2.64 Å, 1 N at 2.65 Å (C–La–N 149°), 2 Au at 3.09 and 3.16 Å and 8 La at 3.67 to 3.79 Å", "La2": "1 C at 2.62 Å, 1 N at 2.63 Å (C–La–N 151°), 3 Au (1 at 3.11, 1 at 3.26 and 1 at 3.64 Å) and 8 La at 3.68 to 3.76 Å", "La3": "1 N at 2.60 Å, 1 C at 2.66 Å (N–La–C 151°), 3 Au (1 at 3.10, 1 at 3.27 and 1 at 3.60 Å) and 8 La at 3.67 to 3.79 Å", "Au": "8 La at 3.09 to 3.64 Å", "C": "6 La (2 at 2.62, 2 at 2.64 and 2 at 2.66 Å) [CLa₆ octahedron]", "N": "6 La (2 at 2.60, 2 at 2.63 and 2 at 2.65 Å) [NLa₆ octahedron]"}, "lowest_mixture_of_other_formulas": [{"formula": "La3AuN", "space_group": "Pnma", "share_of_atoms": 0.5, "formation_energy_eV_per_atom": -1.03, "structure_is_from": "OQMD"}, {"formula": "La5Au2C2", "space_group": "Pbam", "share_of_atoms": 0.3, "formation_energy_eV_per_atom": -0.554, "structure_is_by_analogy": true}, {"formula": "La2Au", "space_group": "Pnma", "share_of_atoms": 0.1, "formation_energy_eV_per_atom": -0.632, "structure_is_from": "the Materials Project"}, {"formula": "La2C", "space_group": "R-3m", "share_of_atoms": 0.1, "formation_energy_eV_per_atom": -0.223, "structure_is_by_analogy": true}], "energy_above_that_mixture_meV_per_atom": 15}, "notes_on_the_results": {"notes": ["The formation energy is relative to double hcp La, fcc Au, graphite and N₂ molecules.", "No lower state came from starting with parallel or opposed spins."]}, "run_times": {"relaxation_and_ground_state": ["The learned potential PET-MAD, first guess at the structure, which DFT may not use (20 atoms): 12 s on 4 vCPUs (AMD EPYC).", "Our DFT code, r²SCAN single point (20 atoms, 24 k-points, spin-polarised): 87 s on 4 vCPUs (AMD EPYC).", "Our DFT code, r²SCAN single point, 12 runs (20 atoms): from 10 s (72 k-points, light settings) to 48 s (72 k-points, spin-polarised, light settings) on 16 vCPUs, summing to 6.7 min.", "Our DFT code, r²SCAN relaxation (20 atoms, 72 k-points, 7 steps): 39 s on 16 vCPUs (AMD EPYC).", "Our DFT code, r²SCAN single point with band energies (20 atoms, 96 k-points, bands at 160 k-points): 34 s on 16 vCPUs (AMD EPYC).", "Our DFT code, r²SCAN single point with density of states (20 atoms, 36 k-points, 288-point k-mesh for the density of states): 28 s on 16 vCPUs (AMD EPYC).", "Our DFT code, r²SCAN+SOC single point with density of states (20 atoms, 36 k-points, 288-point k-mesh for the density of states): 1.8 min on 16 vCPUs (AMD EPYC).", "Together these used 2.8 vCPU-hours."]}}